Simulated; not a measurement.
{"step": "Rh(acac)(cod)* → Rh(cod)* + acac*", "abbreviations": {"acac": "acetylacetonate, C5H7O2", "cod": "1,5-cyclooctadiene, C8H12"}, "face": "Rh(111)", "about": "Part of a network of reactions for the thermal atomic layer deposition of Rh on itself. The slab was cut from the crystal at rev-vdW-DF2's lattice (a = 3.811 Å), and is 6.6 Å thick, with its lowest 50% of atoms held. In rev-vdW-DF2's tests of this slab with Cl, CO and an adatom, a finer k-mesh than the energies' moved an energy of adsorption by up to 0.01 eV (0.6%), a wider cell (where the site was the same) by 0.04 eV (2.1%), and more held layers by 0.06 eV (3.0%), where the percentages are of those energies' mean size. The clean slab has no moment in rev-vdW-DF2, but r²SCAN+rVV10 has a magnetic state that is 3 meV an atom lower, which isn't used.", "method": "Plane-wave PAW DFT in our DFT code. rev-vdW-DF2 made the structures and vibrations, from starts that learned potentials proposed, and r²SCAN+rVV10, optB88-vdW and RPBE are single points on those structures. optB88-vdW is close kin to rev-vdW-DF2, so their agreement shows little, and RPBE has no dispersion, so it binds large fragments too weakly. A star marks what is adsorbed. Each fragment is alone in its cell on a clean face, where a film that grows is crowded and rough. Energies are electronic, with no zero-point energy unless they say so. The slab is Rh100, with its lowest 50 atoms held, in a cell of 1.57 nm² by 25 Å, with a dipole correction. Its k-mesh is 2×2 shifted for structures and 3×3 for energies, which are extrapolated from a Gaussian smearing of 0.2 eV. Each energy had a search for lower electronic states. rev-vdW-DF2's also tested for a magnet, and the other methods have spin only where it found one. Wavenumbers are with the slab held still, so by the reduced mass the stretch of a bond to one of its atoms is too low, by up to about half where that atom is much the lighter. Reactants and products are each at their lowest found, and apart, from runs that aren't among those timed here. For a metal complex that any cycle doses, a whole silane, H2, O2, O3 and N2O, that is only among the forms in which it lands from the gas. Free molecules and solids were relaxed in rev-vdW-DF2 too, in cells and meshes of their own, and each method has one cutoff for them and the slab. Atoms count as bonded within 1.22 times the sum of their covalent radii plus 0.1 Å, and hollows of different stacking aren't told apart.", "search": "The learned potential PET-MAD began 32 scans, and refined the lowest, which it also tried at 24 other places. Another learned potential climbed from 32 copies of the lowest tops. DFT tried 3 of the lowest paths, and a lower one may exist. Moves between sites and conformers are taken to be faster than the step. One calculator jumped between all these structures, which is the likely cause of any warning on its trajectory's energy.", "known_errors": ["Against 15 barriers of small molecules on Ru, Rh, Ir and NiAl, derived from measurements (three are those of functionals that match molecular beams, one of them RPBE), the mean absolute error was 0.41 eV (46% of the mean size) in rev-vdW-DF2, 0.50 (55%) in r²SCAN+rVV10, 0.35 (39%) in optB88-vdW and 0.16 (18%) in RPBE. On average rev-vdW-DF2 put the 7 from the gas 0.56 eV (77%) too low, the 5 splittings on the surface 0.29 eV (31%) too low and the 3 recombinations 0.28 eV (22%) too high. In rev-vdW-DF2, 29 differences between them of over 0.2 eV (0.87 on average) were 58% off, and 86% had the right sign. So rev-vdW-DF2 missed our pass mark (0.2 eV and 25%, with differences under 50% off and 85% right in sign). RPBE met it. Trends between faces are barely tested. No measured case had a halogen, a precursor or a large ligand, or was on Mo or a silicide.", "In all 26 whole reactions that were checked against tabulated enthalpies (of metal halides, carbonyls and RuO₄), all four methods put the way from the gaseous precursor to the film too far uphill, by a mean 1.6 to 1.9 eV a molecule (47% to 57% of the mean size). Their spread doesn't show this error, and how it's shared among the steps is unknown.", "A random 162 steps were searched again on PET-MAD alone, about three times as hard and from another seed. In rev-vdW-DF2 its top was over 0.1 eV lower (about 14% of a typical barrier) in 24, and that much higher in 11. Only 10 of the lower ones were converged saddles that lead to the products, and those were at most 0.5 eV lower.", "As a test of the program alone, VASP made r²SCAN+rVV10 single points on the same structures for 1099 steps of smaller fragments without spin. Its barriers differed from our DFT code's by a mean 0.004 eV (0.6% of their mean size), and by at most 0.03."], "outcome": "The top is a saddle that was converged on DFT's forces, with a negative curvature along its mode. DFT relaxations from its two sides gave the structures before and after it. Those could stop at 0.05 eV/Å, so either may be a shelf and no true minimum. The Rh–O distance is already 2.63 Å in the minimum before this saddle, which is past what counts as a bond. DFT also followed that first stretch, and its top lies 0.09 eV lower in rev-vdW-DF2, though that is no converged saddle.", "top_above_the_reactants_eV": {"rev-vdW-DF2": 0.35, "r²SCAN+rVV10": 0.48, "optB88-vdW": 0.36, "RPBE": 0.08, "range": "0.40 eV, 126% of their mean size (0.13 eV without RPBE)"}, "top_above_the_free_molecule_eV": {"rev-vdW-DF2": -2.33, "r²SCAN+rVV10": -2.9, "optB88-vdW": -2.38, "RPBE": 0.59, "range": "3.49 eV, 170% of their mean size (0.57 eV without RPBE)", "signs": "differ, but only by RPBE's"}, "reaction_energy_eV": {"rev-vdW-DF2": 0.01, "r²SCAN+rVV10": 0.12, "optB88-vdW": 0.04, "RPBE": -0.37, "range": "0.49 eV, 363% of their mean size (0.11 eV without RPBE)", "signs": "differ, but only by RPBE's"}, "rates": {"about": "By transition-state theory, at kT/h over the highest in free energy of the top and the two sides, with no tunnelling, diffusion or count of equivalent paths. Where two fragments meet, a constant is per site, and is to be multiplied by both coverages. The adsorbate's atoms vibrate harmonically on a rigid slab, with imaginary modes and those under 50 cm⁻¹ raised to that, which understates the entropy of what is loosely bound.", "°C": [200, 300, 400], "forward": {"rev-vdW-DF2_zero_point_change_to_the_top_eV": -0.03, "rev-vdW-DF2_prefactor_over_the_top_at_300_°C_per_s": "3.6e+13", "log10_rate_constant_per_s": {"rev-vdW-DF2": [10.0, 10.7, 11.2], "r²SCAN+rVV10": [8.7, 9.6, 10.3], "optB88-vdW": [9.9, 10.6, 11.1], "RPBE": [12.9, 13.1, 13.1], "range": [4.2, 3.5, 2.8], "range_without_RPBE": [1.3, 1.1, 0.9]}}, "backward": {"rev-vdW-DF2_zero_point_change_to_the_top_eV": 0.0, "rev-vdW-DF2_prefactor_over_the_top_at_300_°C_per_s": "2.9e+12", "log10_rate_constant_per_s": {"rev-vdW-DF2": [8.8, 9.4, 9.9], "r²SCAN+rVV10": [8.7, 9.3, 9.8], "optB88-vdW": [9.0, 9.6, 10.1], "RPBE": [7.6, 8.4, 9.0], "range": [1.4, 1.2, 1.1], "range_without_RPBE": [0.3, 0.3, 0.3]}}, "from_the_gas": {"about": "Of an ideal gas that is trapped at every collision, and then either leaves or takes this step, on 15 sites a nm².", "collisions_per_site_and_s_at_10_Pa": [4600.0, 4200.0, 3800.0], "log10_chance_per_collision": {"rev-vdW-DF2": [0.0, 0.0, 0.0], "r²SCAN+rVV10": [0.0, 0.0, 0.0], "optB88-vdW": [0.0, 0.0, 0.0], "RPBE": [-12.4, -11.4, -10.7], "range": [12.4, 11.4, 10.7], "range_without_RPBE": [0.0, 0.0, 0.0]}}}, "in_rev-vdW-DF2": {"apart": {"Rh(acac)(cod)*": "Rh to 2 Rh; C to 1 Rh (×3); O to 1 Rh (×2)", "Rh(cod)*": "Rh to 3 Rh", "acac*": "C to 1 Rh (×3); O to 2 Rh; O to 1 Rh"}, "along_the_path": {"before": {"eV_against_the_top_on_the_structures_mesh": -0.09, "parting_Rh1–O7_Å": 2.63, "bonded": "Rh to 3 Rh; C to 1 Rh (×3); O to 2 Rh; O to 1 Rh"}, "top": {"eV_against_the_top_on_the_structures_mesh": 0.0, "parting_Rh1–O7_Å": 3.06, "bonded": "Rh to 4 Rh; C to 1 Rh (×3); O to 2 Rh; O to 1 Rh"}, "after": {"eV_against_the_top_on_the_structures_mesh": -0.28, "parting_Rh1–O7_Å": 3.59, "bonded": "Rh to 3 Rh; C to 1 Rh (×3); O to 2 Rh (×2)"}}, "at_the_top": {"bonds_to_the_slab_Å": {"Rh1–Rh(s)": [2.52, 2.61, 3.02, 3.13], "C6–Rh(s)": [2.12], "O7–Rh(s)": [2.14, 2.31], "C8–Rh(s)": [2.21], "C10–Rh(s)": [2.21], "O15–Rh(s)": [2.09]}, "own_bonds_Å": {"C2–C6": 1.51, "C6–O7": 1.37, "C6–C8": 1.48, "C8–C10": 1.45, "C10–C11": 1.51, "C10–O15": 1.33, "Rh1–C16": 2.15, "Rh1–C18": 2.15, "C16–C18": 1.41, "C18–C20": 1.52, "C20–C23": 1.54, "Rh1–C26": 2.14, "C23–C26": 1.51, "Rh1–C28": 2.18, "C26–C28": 1.41, "C28–C30": 1.52, "C16–C33": 1.51, "C30–C33": 1.54}, "bader_charge_e": -0.48, "bader_charges_e": {"Rh1": 0.3, "C2": 0.02, "C6": 0.5, "O7": -0.96, "C8": -0.1, "C10": 0.6, "C11": 0.02, "O15": -1.01, "C16": -0.08, "C18": -0.09, "C20": 0.06, "C23": 0.05, "C26": -0.08, "C28": -0.08, "C30": 0.05, "C33": 0.04}, "work_function_eV": {"clean": 5.42, "with_it": 4.28}, "d_band_centre_of_the_bonded_atoms_when_clean_eV": -1.77, "largest_move_of_a_slab_atom_Å": 0.15, "wavenumbers_cm-1": "33i 36 47 57 61 78 104 107 140 158 166 175 187 213 218 224 245 251 283 291 307 312 337 348 367 402 412 451 466 478 496 523 562 610 658 665 750 753 792 804 813 825 834 852 868 874 917 932 946 959 973 978 984 988 990 1052 1067 1084 1137 1150 1156 1166 1198 1201 1210 1220 1256 1278 1284 1314 1319 1337 1339 1345 1353 1376 1394 1407 1408 1414 1417 1418 1434 1451 1457 1463 2885 2887 2896 2903 2918 2938 2942 2945 2956 2961 2971 2978 2991 2996 3011 3013 3016 3020 3035", "structure_Å": "Rh1 0.00 0.00 2.13; C2 -3.65 2.80 3.00; H3 -3.91 1.77 2.69; H4 -3.21 2.76 4.01; H5 -4.58 3.39 3.04; C6 -2.65 3.40 2.03; O7 -1.56 2.61 1.79; C8 -2.46 4.86 2.12; H9 -3.33 5.36 2.58; C10 -1.25 5.66 2.18; C11 -1.30 6.95 2.97; H12 -0.96 6.75 4.00; H13 -2.30 7.39 2.99; H14 -0.59 7.69 2.54; O15 -0.03 5.16 1.97; C16 1.72 -0.77 3.17; H17 2.60 -0.69 2.51; C18 1.29 0.41 3.81; H19 1.78 1.34 3.51; C20 0.55 0.43 5.13; H21 0.88 1.30 5.72; H22 0.81 -0.46 5.72; C23 -0.98 0.51 4.92; H24 -1.52 0.16 5.82; H25 -1.25 1.57 4.78; C26 -1.43 -0.24 3.70; H27 -2.38 0.10 3.27; C28 -1.02 -1.53 3.31; H29 -1.68 -2.07 2.62; C30 -0.04 -2.40 4.07; H31 -0.29 -3.46 3.90; H32 -0.16 -2.23 5.15; C33 1.43 -2.18 3.65; H34 2.12 -2.44 4.47; H35 1.67 -2.86 2.81; Rh(s) -0.74 -1.31 -0.01; Rh(s) -2.01 1.06 0.14; Rh(s) 1.97 -1.24 0.03; Rh(s) 0.70 1.09 -0.03; Rh(s) -3.43 3.42 0.06; Rh(s) -0.65 3.37 0.01; Rh(s) -2.10 5.77 0.14; Rh(s) 0.64 5.74 0.08"}}, "notes": ["Rh(acac)(cod)* is taken as it lands from the gas, with no full bond from its Rh to the slab. A form with one may be much lower, and may be the one in which it lands on another face.", "Whatever has over nine atoms other than H is in a wider cell than the rest. Each energy is taken against its own cell's clean slab.", "In RPBE the reactant lies above the free molecule at this structure, so that method's rates here mean little."], "run_times": ["a search for a fragment's poses with the learned potential PET-MAD (135 atoms): 2,110 s on 16 vCPUs (AMD EPYC).", "a search for a step's saddles with the learned potential PET-MAD (135 atoms): 2,506 s on 16 vCPUs (AMD EPYC).", "rev-vdW-DF2 search for a saddle and its ends in our DFT code, with the learned potential PET-MAD choosing the steps, 5 runs (135 atoms): 613 to 5,540 s each on 16 vCPUs (AMD EPYC).", "rev-vdW-DF2 relaxation of a slab in our DFT code (100 atoms): 59 s on 16 vCPUs (AMD EPYC).", "rev-vdW-DF2 single point on a slab in our DFT code, with a search for lower electronic states, 3 runs (100 to 135 atoms): 37 to 1,199 s each on 16 vCPUs (AMD EPYC).", "r²SCAN+rVV10 single point on a slab in our DFT code, with a search for lower electronic states, 2 runs (100 to 135 atoms): 352 to 596 s each on 16 vCPUs (AMD EPYC).", "optB88-vdW single point on a slab in our DFT code, with a search for lower electronic states, 2 runs (100 to 135 atoms): 75 to 114 s each on 16 vCPUs (AMD EPYC).", "RPBE single point on a slab in our DFT code, with a search for lower electronic states, 2 runs (100 to 135 atoms): 57 to 131 s each on 16 vCPUs (AMD EPYC).", "searches for saddles and their ends with a learned potential, and not DFT (135 atoms): 28 s on one shared H100.", "rev-vdW-DF2 force constants of an adsorbate by finite differences in our DFT code, 6 runs (135 atoms): 1,654 to 2,038 s each on 16 vCPUs (AMD EPYC, Intel Xeon)."]}